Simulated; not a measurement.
{"formula": "C14H13CuN3OS", "space_group": "P-1", "property": "refractive index and optical absorption", "method": {"name": "r²SCAN+rVV10 by independent particles, moved to HSE06's gap, without excitons, local fields, phonons or spin–orbit coupling", "program": "dft", "known_error": "We have no test on magnets, and in our tests on 54 other crystals with direct gaps over 1.2 eV, it missed the refractive index measured below the gap by 3% on average."}, "notes": ["In a magnet one shift for all transitions is crude, and those within an ion's own shell, which colour many such crystals, are missing. Local fields, which are strong in a molecule or a molecular ion, would lower the index most along its bonds, and can halve the birefringence, though they hardly changed a carbonate's.", "The onsets share the error of HSE06's gap. In our tests on nine magnetic oxides of copper, HSE06's gap was always wider than the measured one, by 1.4 eV on average.", "Coordinates of k are in the reciprocal axes of the conventional cell.", "The remaining notes are on the crystal's structure and ground state.", "r²SCAN binds monovalent Cu in oxides too weakly against divalent Cu and the metal, by about 0.1 eV for each Cu atom in our test against measurement. So it makes Cu₂O unstable against CuO and Cu, though the real one is stable.", "Without a U, the gap in r²SCAN+rVV10 of a compound with moments on an open d shell can be several times too narrow.", "r²SCAN+rVV10 can choose the wrong magnetic order, or give one to a crystal that really has none."], "caution": "The crystal's structure or ground state is in some doubt; see the notes after the results.", "values": {"refractive_index_at_long_wavelengths": 1.88, "electronic_permittivity": 3.53, "refractive_index_at_589_nm": 1.95, "refractive_index_at_589_nm_by_polarisation": {"at 40° from b": 1.63, "at 17° from a": 2.02, "at 43° from c": 2.17}, "birefringence_at_long_wavelengths": 0.469, "birefringence_at_589_nm": 0.536, "abbe_number": 16, "onset_of_direct_absorption_at_1_per_μm_eV": 3.5, "onset_above_band_gap_eV": 0.57, "onset_of_direct_absorption_at_10_per_μm_eV": 3.76, "direct_absorption_at_589_nm_per_μm": 0, "efficiency_of_an_ideal_solar_cell_0.5_μm_thick_by_direct_absorption_percent": 1.8}, "structure": {"cell": {"a": 7.666, "b": 8.191, "c": 10.42, "alpha": 92.48, "beta": 97.89, "gamma": 90.14}, "sites": [["N", "2i", 0.1127, 0.1746, 0.0093], ["N", "2i", 0.2205, 0.972, 0.2807], ["N", "2i", 0.2609, 0.8212, 0.0551], ["H", "2i", 0.0092, 0.529, 0.8288], ["H", "2i", 0.251, 0.5065, 0.3382], ["H", "2i", 0.2634, 0.6965, 0.0561], ["H", "2i", 0.2469, 0.854, 0.9606], ["H", "2i", 0.2881, 0.3901, 0.7948], ["H", "2i", 0.3067, 0.2191, 0.6021], ["H", "2i", 0.3123, 0.0893, 0.4518], ["H", "2i", 0.3873, 0.8012, 0.7385], ["H", "2i", 0.3941, 0.6266, 0.5415], ["H", "2i", 0.3879, 0.7728, 0.3067], ["H", "2i", 0.4365, 1.0167, 0.1012], ["H", "2i", 0.4964, 0.9663, 0.3346], ["H", "2i", 0.4608, 0.1762, 0.8825], ["Cu", "2i", 0.0527, 0.9177, 0.1324], ["C", "2i", 0.0155, 0.4516, 0.7425], ["C", "2i", 0.0354, 0.25, 0.5159], ["C", "2i", 0.0386, 0.1475, 0.3997], ["C", "2i", 0.1169, 0.8731, 0.6913], ["C", "2i", 0.1232, 0.6693, 0.4629], ["C", "2i", 0.1292, 0.5687, 0.3506], ["C", "2i", 0.1725, 0.3732, 0.7225], ["C", "2i", 0.1822, 0.2762, 0.6124], ["C", "2i", 0.1975, 0.0681, 0.3787], ["C", "2i", 0.2233, 0.271, 0.0504], ["C", "2i", 0.2724, 0.7894, 0.6654], ["C", "2i", 0.2747, 0.6916, 0.5568], ["C", "2i", 0.3913, 0.8979, 0.2732], ["C", "2i", 0.4209, 0.8925, 0.132], ["O", "2i", 0.1306, 0.9618, 0.7985], ["S", "2i", 0.38, 0.3969, 0.1064]], "relaxed_in": "r²SCAN+rVV10", "starting_structure": "a measured one from the Crystallography Open Database"}, "ground_state": {"method": "r²SCAN+rVV10", "program": "dft", "energy_above_hull_meV_per_atom": 199, "magnetic_order": "ferromagnetic", "kind_of_order_is_decided_in_this_method": false}, "notes_on_the_results": {"notes": ["Every transition is moved up by 1.41 eV, which makes the least direct gap 2.96 eV, as in HSE06. The band gap in HSE06 is 2.94 eV, and without phonons nothing is absorbed between the two.", "The transition across r²SCAN+rVV10's least direct gap, at a point near k = (0.38, 0.04, −0.57), is weak: its Kane energy 2|p|²/m is 0.01 eV, as a mean over polarisations. The first transition at that point whose mean Kane energy is 1 eV or more lies 1.53 eV higher.", "Direct absorption that is under 1 per μm, but can still matter in a thick piece, begins at the least direct gap of 2.96 eV.", "Some polarisation reaches 1 per μm at 3.48 eV, and at 4.47 eV all of them do, a spread of 0.99 eV. The first polarisation lies at 46° from a and the last at 47° from b, 62° apart.", "Up to 10 eV, the mean ε₂, smoothed by 0.1 eV, has 5 peaks, of which the lowest in energy and the most prominent are 2.2 at 3.9 eV, 2.9 at 4.5 eV, 6.3 at 5.6 eV and 4.2 at 6.4 eV.", "Sunlight (AM1.5G) offers 2.2 mA/cm² above the band gap of 2.94 eV, of which a film 500 nm thick on a mirror, with no reflection at its front, absorbs 0.8. With only the radiative loss of a perfect absorber with that gap, a film's efficiency would be 1.8%.", "The remaining notes are on the crystal's structure and ground state.", "The magnetic order is undecided, since the lowest states are too close to rank with confidence.", "The gap depends on the order: in r²SCAN+rVV10 and on the same k-points, another state, with opposed spins and no net moment, has a gap that is 0.07 eV wider."]}, "run_times": {"this_property": ["HSE06 single point with band energies (66 atoms, 12 k-points, bands at 9 k-points, spin-polarised): 1.8 min on 32 vCPUs (Intel Xeon).", "r²SCAN+rVV10 single point with independent-particle optics (66 atoms, 72 k-points, 36-point k-mesh for the optics, 274 bands, k·p interpolation between the k-points, spin-polarised): 5.0 min on 16 vCPUs (Intel Xeon).", "r²SCAN+rVV10 single point with independent-particle optics (66 atoms, 72 k-points, 1 k-point for the optics, 85 empty bands, spin-polarised): 4.8 min on 16 vCPUs (Intel Xeon).", "Together these used 3.6 vCPU-hours."]}}